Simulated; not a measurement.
{"material": "Al0.67Sc0.33N with Zn on 6.25% of the cation sites and compensating vacancies on 2.08% of the N sites, stress-free", "wanted": "its permittivity, stiffness and piezoelectric constants", "series": ["Wurtzites with 3 Zn on cation sites and 1 anion vacancy, in a cell of 48 formula units, stress-free: the host changes", "Al0.67Sc0.33N with 3 X on cation sites and 1 anion vacancy, in a cell of 48 formula units, stress-free: the element X changes", "Al0.67Sc0.33N with 3n Zn on cation sites and n anion vacancies, in a cell of 48 formula units, stress-free: the number n changes"], "method": "Plane-wave PAW DFT in our DFT code, at 0 K, in a neutral periodic cell of 48 formula units, Al29Sc16Zn3N47, with a smooth cutoff centred at 570 eV (510 in HSE06). Structures were searched with the learned potential PET-MAD, and relaxed on the forces of r²SCAN+rVV10. The cations are in one fixed quasi-random arrangement. Vacancies and guest anions are on the lowest sites that a search of the stress-free phase found. The cell's a and c are relaxed, and it keeps its hexagonal shape. Values in r²SCAN, PBEsol, LDA and HSE06 are each relaxed again in that functional, on its own lattice. Gaps are between the last filled and the first empty level on four k-points that include Γ, after a search for lower electronic states. Optical permittivities and Born charges are by perturbation theory, on k-points that our DFT code refines. The ions' harmonic response, the stiffness and the Berry phases are by finite differences on the k-point (¼, ¼, ¼), and in HSE06 on those four points.", "definitions": "Permittivities are relative and at fixed strain, stiffnesses are at fixed field, and piezoelectric constants are the proper ones. All are those of one domain, with no part from moving walls, hopping defects or a change of phase. Axis 3 is c, from a cation to the anion that it bonds along c, and the tensors are averaged about it. d33f = e33/C33 and e31f = e31 − e33·C13/C33 are a clamped film's, kt² = e33²/(e33² + ε₀·ε33·C33), and the sound speed is the longitudinal one at open circuit. The effective polar frequency is that at which one vibration with all the Born charges' strength would give the ions' part of the permittivity. The shifts are means along axis 3, for a field or a strain along it, and linearity is tested only there. Coordinations are Hoppe's effective ones.", "known_errors": ["Mean errors of r²SCAN+rVV10 against measurements at room temperature, with marks that were set beforehand: undoped wurtzites' stiffness, 5% on 15 values (mark 10%); undoped wurtzites' piezoelectric constants, 17% on 6 values (mark 20%); undoped wurtzites' static permittivity, 8% on 5 values (mark 15%); AlScN's stiffness, 5% on 14 values (mark 10%) and 8% on 6 changes with doping (mark 50%); AlScN's piezoelectric constants e, 10% on 11 values (mark 20%) and 22% on 2 changes with doping (mark 50%); AlScN's piezoelectric constants d, 13% on 7 values (mark 30%); d33 in wurtzite alloys other than AlScN, 57% on 4 values (mark 30%), which misses; their gain in d33, 37% on 6 changes with doping (mark 50%); AlN alloys' coupling, 36% on 7 values (mark 30%) and 65% on 2 changes with doping (mark 50%), which misses; AlN alloys' sound speed, 6% on 5 values (mark 7%) and 20% on 3 changes with doping (mark 50%); AlN alloys' static permittivity, 19% on 8 values (mark 20%); wurtzites' optical permittivity, 12% on 11 values (mark 10%) and 37% on 5 changes with doping (mark 50%), which misses.", "For AlN and its alloys alone, the sizes were off by these amounts: static permittivity −35 to +15% (9 values); constants e −13 to +24% (14 values); constants d −22 to +28% (9 values); coupling −4 to +94% (7 values); stiffness −16 to +14% (19 values); optical permittivity −6 to −3% (3 values).", "Most alloys' measured values are films' or resonators', and laboratories differ by up to about half, so that error may not all be the method's. Strained films, GaN's piezoelectric constants and hosts other than AlN, GaN and ZnO weren't checked against measurements.", "Against denser k-meshes, in three alloys, the semilocal permittivities, stiffnesses and e33 moved by 0.2% at most, and the shears' e by under 2%.", "In 8 polar cells VASP, along our DFT code's patterns of shifts, differed on average by 12.6% in the ions' part of ε33, 1.2% in e33 and 0.3% in C33.", "In 12 nitride alloys, the standard deviation between two or three quasi-random arrangements was 0 to 8% in e33, 1 to 12% in d33f and 0 to 5% in ε33."], "phases": {"wurtzite": {"static_permittivity_33": {"r²SCAN+rVV10": 13.31, "r²SCAN": 13.27, "PBEsol": 14.35, "LDA": 14.18, "HSE06": 13.08}, "static_permittivity_11": {"r²SCAN+rVV10": 9.67, "r²SCAN": 9.69, "PBEsol": 10.27, "LDA": 10.08, "HSE06": 9.4}, "optical_permittivity_33": {"r²SCAN+rVV10": 5.42, "r²SCAN": 5.38, "PBEsol": 5.97, "LDA": 5.92, "HSE06": 5.08}, "optical_permittivity_11": {"r²SCAN+rVV10": 5.14, "r²SCAN": 5.11, "PBEsol": 5.61, "LDA": 5.57, "HSE06": 4.84}, "e33_C_per_m2": {"r²SCAN+rVV10": 2.52, "r²SCAN": 2.42, "PBEsol": 2.67, "LDA": 2.82, "HSE06": 2.52}, "e31_C_per_m2": {"r²SCAN+rVV10": -0.68, "r²SCAN": -0.64, "PBEsol": -0.69, "LDA": -0.74, "HSE06": -0.66}, "e15_C_per_m2": {"r²SCAN+rVV10": -0.26, "r²SCAN": -0.25, "PBEsol": -0.26, "LDA": -0.28, "HSE06": -0.25}, "d33_pm_per_V": {"r²SCAN+rVV10": 23.6, "r²SCAN": 21.6, "PBEsol": 30.5, "LDA": 33.2, "HSE06": 23.6}, "d31_pm_per_V": {"r²SCAN+rVV10": -8.5, "r²SCAN": -7.8, "PBEsol": -10.9, "LDA": -11.8, "HSE06": -8.4}, "d15_pm_per_V": {"r²SCAN+rVV10": -2.9, "r²SCAN": -2.8, "PBEsol": -3.1, "LDA": -3.1, "HSE06": -2.7}, "d33f_pm_per_V": {"r²SCAN+rVV10": 12.79, "r²SCAN": 12.08, "PBEsol": 15.21, "LDA": 15.79, "HSE06": 12.88}, "e31f_C_per_m2": {"r²SCAN+rVV10": -2.28, "r²SCAN": -2.13, "PBEsol": -2.57, "LDA": -2.81, "HSE06": -2.26}, "thickness_coupling_kt2_percent": {"r²SCAN+rVV10": 21.5, "r²SCAN": 19.9, "PBEsol": 24.2, "LDA": 26.2, "HSE06": 21.9}, "C33_GPa": {"r²SCAN+rVV10": 197, "r²SCAN": 200, "PBEsol": 175, "LDA": 179, "HSE06": 196}, "C11_GPa": {"r²SCAN+rVV10": 287, "r²SCAN": 286, "PBEsol": 272, "LDA": 285, "HSE06": 289}, "C12_GPa": {"r²SCAN+rVV10": 141, "r²SCAN": 138, "PBEsol": 138, "LDA": 148, "HSE06": 139}, "C13_GPa": {"r²SCAN+rVV10": 126, "r²SCAN": 123, "PBEsol": 123, "LDA": 132, "HSE06": 125}, "C44_GPa": {"r²SCAN+rVV10": 90, "r²SCAN": 90, "PBEsol": 85, "LDA": 89, "HSE06": 93}, "sound_speed_along_c_km_per_s": {"r²SCAN+rVV10": 8.46, "r²SCAN": 8.47, "PBEsol": 8.13, "LDA": 8.2, "HSE06": 8.47}, "gap_eV": {"r²SCAN+rVV10": 1.83, "r²SCAN": 1.89, "PBEsol": 1.57, "LDA": 1.59, "HSE06": 2.65}, "lattice_constants_A": {"r²SCAN+rVV10": [3.275, 5.006], "r²SCAN": [3.278, 5.025], "PBEsol": [3.281, 4.988], "LDA": [3.257, 4.932], "HSE06": [3.279, 5.007]}, "what_explains_them_in_r²SCAN+rVV10": {"c_over_a": 1.528, "mean_u": 0.3971, "least_and_most_buckling_of_a_column_A": [0.14, 0.67], "volume_per_cation_site_A3": 23.26, "density_g_per_cm3": 3.505, "by_element": {"Al": {"coordination": 3.9, "bond_A": 1.903, "bader_charge_e": 2.49, "born_charge_11_33_e": [2.63, 2.76], "shift_against_N_pm_per_MV_per_cm": 0.27, "shift_against_N_pm_per_percent_of_strain": 1.04}, "Sc": {"coordination": 3.9, "bond_A": 2.074, "bader_charge_e": 1.88, "born_charge_11_33_e": [3.0, 3.27], "shift_against_N_pm_per_MV_per_cm": 0.46, "shift_against_N_pm_per_percent_of_strain": 2.33}, "Zn": {"coordination": 3.4, "bond_A": 1.998, "bader_charge_e": 1.0, "born_charge_11_33_e": [1.71, 1.6], "shift_against_N_pm_per_MV_per_cm": 0.36, "shift_against_N_pm_per_percent_of_strain": 1.27}, "N": {"coordination": 3.8, "bond_A": 1.948, "bader_charge_e": -2.24, "born_charge_11_33_e": [-2.75, -2.92]}}, "largest_shear_stress_that_the_held_shape_leaves_GPa": 0.7, "vacancies'_and_guest_anions'_sites": [{"what": "anion vacancy", "bonded_sites": ["Al", "Sc", "Zn", "Zn"], "nearest_dopant_A": 1.9}], "effective_polar_frequency_11_33_per_cm": [597, 479], "ions'_part_of_the_permittivity_33": {"linear": 7.89, "between fields of ±1 MV/cm": 7.88}, "with_the_ions_clamped": {"e33_C_per_m2": -0.49, "C33_GPa": 354}, "ions'_part_of_e33_C_per_m2": {"linear": 3.01, "between strains of ±0.5%": 3.02}}}}, "changes": {"from": "AlN with Sc on 33.3% of the cation sites, stress-free", "the wurtzite phase's static permittivity along c": {"r²SCAN+rVV10": 0.38, "r²SCAN": 0.38, "PBEsol": 0.44, "LDA": 0.42, "HSE06": 0.3, "methods_agree_on_the_sign": "yes"}, "the wurtzite phase's e33, in C/m²": {"r²SCAN+rVV10": 0.0, "r²SCAN": 0.01, "PBEsol": -0.02, "LDA": -0.03, "HSE06": -0.01, "methods_agree_on_the_sign": "too close to tell"}, "the wurtzite phase's d33 with its plane clamped, in pm/V": {"r²SCAN+rVV10": 0.73, "r²SCAN": 0.76, "PBEsol": 0.69, "LDA": 0.5, "HSE06": 0.71, "methods_agree_on_the_sign": "yes"}, "the wurtzite phase's thickness coupling kt², in %": {"r²SCAN+rVV10": 0.5, "r²SCAN": 0.6, "PBEsol": 0.2, "LDA": -0.2, "HSE06": 0.5, "methods_agree_on_the_sign": "no"}, "the wurtzite phase's C33, in GPa": {"r²SCAN+rVV10": -12, "r²SCAN": -13, "PBEsol": -10, "LDA": -8, "HSE06": -12, "methods_agree_on_the_sign": "yes"}}, "r²SCAN+rVV10_structure_of_the_wurtzite_phase": {"cell_A": [[9.826, 0.0, 0.0], [0.0, 11.347, 0.0], [0.0, 0.0, 10.012]], "fractional_positions": {"Al": "0.0042 0.0040 0.0026; 0.1688 0.2461 0.0033; 0.0034 0.1598 0.2562; 0.9948 0.0060 0.5056; 0.1540 0.2548 0.5028; 0.9978 0.1676 0.7517; 0.1661 0.4128 0.7533; 0.1597 0.9245 0.2572; 0.9941 0.4974 0.5148; 0.9983 0.6715 0.7413; 0.1620 0.9200 0.7492; 0.3333 0.1705 0.2638; 0.5045 0.4077 0.2618; 0.5111 0.2490 0.5026; 0.3352 0.4960 0.0075; 0.5001 0.7526 0.9991; 0.5099 0.9209 0.2593; 0.5133 0.7524 0.5055; 0.5028 0.9144 0.7456; 0.8391 0.2076 0.0162; 0.6665 0.1605 0.2614; 0.6740 0.9979 0.5067; 0.8335 0.2438 0.5067; 0.6754 0.1625 0.7483; 0.8371 0.9228 0.2587; 0.6722 0.5063 0.5060; 0.8314 0.7520 0.5076; 0.6726 0.6751 0.7519; 0.8404 0.9227 0.7478", "Sc": "0.1549 0.4137 0.2352; 0.9914 0.4954 0.9652; 0.1636 0.7527 0.0030; 0.1579 0.7527 0.4868; 0.3314 0.0005 0.0065; 0.5028 0.2536 0.0031; 0.3360 0.9998 0.4851; 0.3309 0.1664 0.7353; 0.5076 0.4185 0.7417; 0.3418 0.6718 0.2428; 0.3305 0.4939 0.4872; 0.3350 0.6684 0.7441; 0.6663 0.9953 0.9940; 0.8299 0.4108 0.2580; 0.8385 0.7577 0.9935; 0.6736 0.6712 0.2468", "Zn": "0.9927 0.6668 0.2549; 0.8292 0.4107 0.7099; 0.6307 0.5209 0.0120", "N": "0.9993 0.0032 0.1937; 0.1663 0.2325 0.1937; 0.9957 0.1671 0.4447; 0.1419 0.4127 0.4436; 0.0019 0.0063 0.6943; 0.1479 0.2562 0.6921; 0.0045 0.1705 0.9446; 0.1769 0.4091 0.9509; 0.9822 0.5000 0.1691; 0.1652 0.7638 0.2131; 0.9814 0.6554 0.4634; 0.1484 0.9301 0.4427; 0.0064 0.5020 0.7121; 0.1562 0.7592 0.7007; 0.0022 0.6647 0.9289; 0.1561 0.9266 0.9399; 0.3373 0.0036 0.2261; 0.5027 0.2440 0.2146; 0.3310 0.1869 0.4575; 0.5196 0.4110 0.4538; 0.3334 0.9863 0.6960; 0.5185 0.2402 0.6918; 0.3262 0.1713 0.9439; 0.4893 0.4213 0.9447; 0.3447 0.4874 0.2040; 0.5066 0.7699 0.1864; 0.3498 0.6746 0.4551; 0.5215 0.9118 0.4470; 0.3201 0.4919 0.6922; 0.5157 0.7561 0.6928; 0.3424 0.6592 0.9637; 0.4948 0.9069 0.9338; 0.6702 0.0030 0.2043; 0.8347 0.2323 0.1956; 0.6716 0.1619 0.4499; 0.8320 0.4118 0.4701; 0.6703 0.9987 0.6999; 0.8355 0.2365 0.6944; 0.6805 0.1719 0.9379; 0.6562 0.4905 0.2017; 0.8376 0.7696 0.1968; 0.6718 0.6686 0.4542; 0.8368 0.9189 0.4517; 0.6740 0.5190 0.6937; 0.8355 0.7584 0.7011; 0.6593 0.6767 0.9414; 0.8492 0.9325 0.9355"}}, "run_times": ["one phase's search with PET-MAD, and its r²SCAN+rVV10 relaxations in our DFT code, 2 runs (95 atoms): 367 to 789 s each on 8 vCPUs (AMD EPYC, Intel Xeon).", "r²SCAN+rVV10 relaxations and responses to fields and strains, for 1 phase, in our DFT code (95 atoms): 765 s on 16 vCPUs (AMD EPYC).", "the phases relaxed again in r²SCAN, in our DFT code, with steps from PET-MAD (95 atoms): 59 s on 8 vCPUs (Intel Xeon).", "r²SCAN relaxations and responses to fields and strains, for 1 phase, in our DFT code (95 atoms): 667 s on 16 vCPUs (AMD EPYC).", "the phases relaxed again in PBEsol, in our DFT code, with steps from PET-MAD (95 atoms): 48 s on 8 vCPUs (AMD EPYC).", "PBEsol relaxations and responses to fields and strains, for 1 phase, in our DFT code (95 atoms): 453 s on 16 vCPUs (Intel Xeon).", "the phases relaxed again in LDA, in our DFT code, with steps from PET-MAD (95 atoms): 51 s on 8 vCPUs (Intel Xeon).", "LDA relaxations and responses to fields and strains, for 1 phase, in our DFT code (95 atoms): 347 s on 16 vCPUs (Intel Xeon).", "HSE06 relaxations and responses to fields and strains, for 1 phase, in our DFT code (95 atoms): 8,645 s on 16 vCPUs (Intel Xeon)."]}